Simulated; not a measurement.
{"formula": "LiBr", "space_group": "Fm-3m", "property": "the electronic and static permittivities, Born charges and optical vibrations at Γ", "method": {"name": "the dielectric response, starting from the crystal as relaxed in revPBE+D3", "program": "our DFT code", "run_in": "revPBE+D3", "as_run": ["Our DFT code calculated the response to a field and the vibrations at Γ by perturbation theory in revPBE+D3, for the relaxed crystal."], "by_quantity": ["birefringence: revPBE+D3, of the electrons alone, at long wavelengths; in size", "refractive index: revPBE+D3, of the electrons alone, at long wavelengths"], "in_general": "Perturbation theory gives the electronic permittivity and, except in most magnets, the Born charges. Where it can't take the ground state's functional, another stands in. Harmonic vibrations give the ions' part. Against measurements, r²SCAN's electronic permittivity was typically 5% off (HSE06's 2%), at worst 31% high or 66% low, and the top frequency 3%. Across 120 crystals, r²SCAN's static permittivity was typically 4% off below 20, and 21% above. Our DFT code gives the electrons' response and force constants. A repeat uses VASP. Our own scripts take slopes where runs give only forces or Berry phases, impose symmetry and sum rules, find the modes, and apply Gonze and Lee's formulas."}, "notes": ["Our DFT code calculated the response to a field and the vibrations at Γ by perturbation theory in revPBE+D3, for the relaxed crystal."], "structure": {"cell": {"a": 5.34}, "sites": [["Li", "4a", 0, 0, 0], ["Br", "4b", 0.5, 0.5, 0.5]], "relaxed_in": "revPBE+D3", "starting_structure": "a measured one from the Crystallography Open Database"}, "values": {"electronic_permittivity": 3.54, "static_permittivity": 10.6, "refractive_index": 1.88, "birefringence": 0, "lowest_optical_vibration_at_Γ_in_cm⁻¹": 206, "highest_vibration_at_Γ_without_the_longitudinal_shift_in_cm⁻¹": 206, "highest_vibration_at_Γ_with_the_longitudinal_shift_in_cm⁻¹": 357}, "notes_on_the_results": {"notes": ["Electronic permittivity ε∞, with the ions held: 3.54. Well below the gap and above the vibrations, the mean gives a refractive index of 1.880.", "Born charges in e, as means over directions: Li +1.22, Br −1.22.", "Static permittivity, with the ions free and the cell held: 10.6. The ions' part comes from the vibration at 206 cm⁻¹, whose kinetic energy is 92% Li.", "Optical vibrations at Γ, without the longitudinal shift, in cm⁻¹: 206* (×3). Those marked * are infrared-active. With the field that a long polar wave brings, the highest frequency in any direction is 357 cm⁻¹."]}, "run_times": {"this_calculation": ["Our DFT code, revPBE+D3 DFPT Γ-point phonons, permittivity and Born charges with their ground state (2 atoms, 6×6×6 k-mesh, 6×6×6 k-mesh for the field's response in a reduced basis): 4 s on 4 vCPUs (Intel Xeon)."]}}